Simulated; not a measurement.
{"formula": "Mg2IrSi2", "space_group": "P4/mbm", "property": "electron–phonon coupling and superconductivity", "method": {"name": "An attempt at harmonic phonons and their coupling to the electrons by linear response in PBEsol, with spin–orbit coupling", "program": "dft", "known_error": "In our tests on 11 heavy superconductors it gave 0.4 to 3.4 times the measured transition temperatures, and typically 0.8 times."}, "notes": ["The second relaxation has no spin–orbit coupling.", "It's in PBEsol since we don't run r²SCAN's linear response with spin–orbit coupling."], "structure": {"cell": {"a": 6.217, "c": 4.158}, "sites": [["Mg", "4g", 0.1778, 0.6778, 0], ["Ir", "2b", 0, 0, 0.5], ["Si", "4h", 0.3667, 0.8667, 0.5]], "relaxed_in": "r²SCAN", "starting_structure": "a calculated one from the Open Quantum Materials Database"}, "values": {"electron_phonon_coupling_lambda": null, "superconducting_temperature_K": null}, "ground_state": {"method": "r²SCAN", "program": "dft", "energy_above_hull_meV_per_atom": 9, "magnetic_order": "none"}, "notes_on_the_results": {"notes": ["No value is given. Its phonons are real at the calculated wavevectors but come out imaginary between them, as they do in a crystal that is nearly unstable, or on a mesh that is too coarse. One such is 0.2i meV, which may be a real instability or the interpolation's fault. There were 3 runs, in which the phonons' mesh, the k-points and the Fermi surface's mesh stood for supercells of the following widths. At 12, 36 and 97 Å, some phonons came out imaginary between the calculated wavevectors. At 15, 30 and 105 Å, the same happened. At 17, 33 and 100 Å, the same happened. No larger mesh was tried, by our limits on a calculation's memory and time. For the linear response, the crystal was first relaxed again in PBEsol, where its volume is 0.6% smaller."]}, "run_times": {"this_property": ["PBEsol single point, 2 runs (10 atoms): 5 s (54 k-points) and 18 s (512 k-points) on 4 vCPUs (Intel Xeon).", "PBEsol relaxation (10 atoms, 216 k-points, 5 steps): 19 s on 4 vCPUs (Intel Xeon).", "PBEsol+SOC DFPT electron–phonon coupling with its ground state, Boltzmann resistivity and Eliashberg equations, completed despite an imaginary phonon, 3 runs (10 atoms): from 23 min (128 k-points, 16-point q-mesh, 5,488-point fine k- and q-mesh) to 2.2 h (216 k-points, 8-point q-mesh, 4,096-point fine k- and q-mesh) on 60 vCPUs (Intel Xeon), summing to 3.4 h.", "Together these used 206 vCPU-hours."]}}